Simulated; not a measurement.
{"title": "BH₃(g) → BH₂* + H*, at the two atoms of one dimer (bare Ge and bare B) on Ge(001)-2×1", "sort": "dissociative adsorption", "process": "epitaxy on Ge from the vapour, or its doping, pretreatment or contamination", "equation": "BH₃(g) → BH₂* + H*", "surface": "Ge(001)-2×1: rows of dimers, eight to a cell. It is clean. The site is the two atoms of one dimer (Ge and B), which are bare. In the equation, * marks a group on the surface.", "molecules": ["borane"], "series": [{"series": "dissociative adsorption, as the site's atoms change (reaction: BH₃(g) → BH₂* + H*; crystal: Ge; face: (001)-2×1; cover of the other sites: none; site: the two atoms of one dimer)", "what_changes": "the site's atoms", "here": "at the two atoms of one dimer (bare Ge and bare B)"}, {"series": "dissociative adsorption, as the reaction changes (crystal: Ge; face: (001)-2×1; cover of the other sites: none; at the two atoms of one dimer (bare Ge and bare B))", "what_changes": "the reaction", "here": "BH₃(g) → BH₂* + H*"}], "method": {"slab": "The slab has 7 atomic layers, and was built at the bulk's r²SCAN+rVV10 lattice constants. Its lowest two layers are held, as is the underside's ending of H. The top's reconstruction and cover were chosen, and weren't tested against others. For this record DFT relaxed all but the 64 held atoms of the slab's 144 (BGe₁₁₁H₃₂), in a periodic cell of 16.00 by 16.00 Å at 90° (2.56 nm²) that is 25 Å high.", "dft": "Plane-wave PAW DFT in our DFT code, with a cutoff of 510 eV (around which the plane waves fade out), the single k-point (0.25, 0.25), Gaussian smearing of 0.02 eV and a dipole correction. Each gas is one molecule in a box, at the same cutoff. Structures were converged on r²SCAN+rVV10's own forces, to 0.03 eV/Å unless a doubt says otherwise, by our optimiser, in which a learned potential only chooses the next point. Each energy is then a single point with a search for lower electronic states, magnetic ones included. The values in HSE06-D3(BJ), rev-vdW-DF2 and RPBE are such single points on r²SCAN+rVV10's structures, and not those methods' own minima or saddles. RPBE has no dispersion term, so can put a state that dispersion binds, as it does a large adsorbed molecule, far too high.", "search": "Paths were searched with the potential PET-MAD (PET-MAD-S 1.6, learned from r²SCAN without spin), with D3(BJ) added. From 2 choices of reacting atoms it relaxed 295 poses with the bonds half made, tried to climb from 33 of them to saddles, and drove the bonds from 46 other starts, and found 40 paths, repeats included. The choices were of these sorts: BH₂ goes to the Ge atom and H to the B atom; BH₂ goes to the B atom and H to the Ge atom. Some of those tries were on this slab with its other bare atoms of group IV capped by H, since the potential can let them catch the fragments. A saddle from there was only a first guess on the bare slab. 4 of the lowest paths were then tried in DFT. The record gives one that runs downhill from the gas if there is one, and otherwise the lowest, preferring those without side reactions. Each saddle has a negative curvature in DFT, and was followed down on both sides. A lower path, or another reaction altogether, may exist. Any barrier between the gas and the path's start wasn't searched for in DFT. For the product, DFT also began from a like step's form, with this step's elements put in and relaxed on a learned potential.", "zero_point_terms": "They are harmonic, from the vibrations of 10 atoms at and around the reacting bonds, with all the others held. Each is for r²SCAN+rVV10's own states, and needn't suit a method whose value is between others.", "warnings": "The optimiser's points go through the program's interface for dynamics, which can warn of a trajectory's energy whenever the search jumps to an unrelated structure. A real change of electronic state at a given structure shows against its single point, and is then listed as a doubt."}, "known_errors": ["This sort of step missed our check against measurements. Against 3 measured activation energies of hydrides' and HCl's sticking on Si(001) and Ge(001), with zero-point terms added and the lowest of our mechanisms for each, r²SCAN+rVV10 was off by 0.33 eV on average (98% of their mean size), and too low in each. On the same structures the error was 0.26 eV (77%) in HSE06-D3(BJ), 0.21 eV (62%) in rev-vdW-DF2, 0.19 eV (57%) in RPBE. An apparent activation energy of sticking is only a rough measure of the saddle's energy from the gas.", "In 94 random steps of this kind, a second search with two to four times the tries found a path more than 0.1 eV lower, or one with no barrier, in 6, where barriers averaged 1.0 eV. Six slower ones hadn't ended, and neither search can find a mechanism that wasn't among its routes.", "On our structures, mostly of non-metals, VASP's single points repeated 133 of r²SCAN+rVV10's barriers to 0.008 eV on average (1% of their mean size), and 159 reaction energies to 0.012 eV (1%). A finer k-mesh moved such values by under 0.01 eV on average (under 1%), and by 0.17 eV at most.", "Energies are electronic ones, extrapolated to no smearing, with no zero-point, thermal or entropy terms and no spin–orbit coupling. They hold for this slab and coverage, and the slab's size wasn't varied for this case."], "doubts": ["Some of these results are doubtful; see the notes after them."], "reacting_bonds": {"site_and_mechanism": "BH₂ goes to the B atom and H to the Ge atom", "bonds_to_form": ["B145–B12", "H146–Ge11"], "bonds_to_break": ["B145–H146"]}, "outcome": "One saddle was found on the path.", "values": [{"quantity": "barrier, for a later part of the step", "definition": "The energy of the saddle less that of the adsorbed complex. The path itself starts 0.56 eV above the latter, and no barrier between those two was calculated.", "eV": {"r²SCAN+rVV10": 0.56, "HSE06-D3(BJ)": 0.56, "rev-vdW-DF2": 0.62, "RPBE": 0.65}, "agreement": "The slab's 3 methods with dispersion span 0.06 eV, or 11% of r²SCAN+rVV10's value.", "zero_point_term_to_add_eV": {"r²SCAN+rVV10": -0.08}}, {"quantity": "saddle's energy from the gas, for a later part of the step", "definition": "The energy of the saddle less that of the reactants apart. It's negative where the saddle lies below the gas's level.", "eV": {"r²SCAN+rVV10": -1.49, "HSE06-D3(BJ)": -1.56, "rev-vdW-DF2": -1.27, "RPBE": -0.93}, "agreement": "The slab's 3 methods with dispersion agree on the sign, and span 0.29 eV, or 19% of r²SCAN+rVV10's value. RPBE, without dispersion, has the same sign as r²SCAN+rVV10.", "zero_point_term_to_add_eV": {"r²SCAN+rVV10": 0.05}}, {"quantity": "reverse barrier, for a part of the step", "definition": "The energy of the saddle less that of the path's end.", "eV": {"r²SCAN+rVV10": 0.13, "HSE06-D3(BJ)": 0.12, "rev-vdW-DF2": 0.13, "RPBE": 0.14}, "agreement": "The slab's 3 methods with dispersion span 0.01 eV, or 8% of r²SCAN+rVV10's value.", "zero_point_term_to_add_eV": {"r²SCAN+rVV10": -0.01}}, {"quantity": "adsorption energy", "definition": "The energy of the adsorbed complex less that of the reactants apart. It's negative where the gas binds. In that state B12–B145 formed already, though none of the step's bonds has parted. Only places near the reacting sites were searched.", "eV": {"r²SCAN+rVV10": -2.06, "HSE06-D3(BJ)": -2.12, "rev-vdW-DF2": -1.89, "RPBE": -1.58}, "agreement": "The slab's 3 methods with dispersion agree on the sign, and span 0.23 eV, or 11% of r²SCAN+rVV10's value. RPBE, without dispersion, has the same sign as r²SCAN+rVV10.", "zero_point_term_to_add_eV": {"r²SCAN+rVV10": 0.13}}, {"quantity": "reaction energy", "definition": "The energy of the path's end less that of the reactants apart. It's negative where the step releases energy. The product is the minimum in which this path ends, and may not be the lowest.", "eV": {"r²SCAN+rVV10": -1.63, "HSE06-D3(BJ)": -1.68, "rev-vdW-DF2": -1.4, "RPBE": -1.07}, "agreement": "The slab's 3 methods with dispersion agree on the sign, and span 0.28 eV, or 17% of r²SCAN+rVV10's value. RPBE, without dispersion, has the same sign as r²SCAN+rVV10.", "zero_point_term_to_add_eV": {"r²SCAN+rVV10": 0.06}}, {"quantity": "reaction energy to the lowest product found", "definition": "The same equation's energy, to the lowest product found, which DFT relaxed from a form that this or a like step had reached. This case's series take this value. Its route or site, before it relaxed: BH₂ goes to the Ge atom and H to the B atom. In it Ge11 is bonded to B145, B12, Ge27 and Ge23; B12 is bonded to H146, Ge24, Ge28 and Ge11; B145 is bonded to H147, H148, Ge11 and Ge23; H146 is bonded to B12.", "eV": {"r²SCAN+rVV10": -1.73, "HSE06-D3(BJ)": -1.79, "rev-vdW-DF2": -1.64, "RPBE": -1.3}, "agreement": "The slab's 3 methods with dispersion agree on the sign, and span 0.15 eV, or 9% of r²SCAN+rVV10's value. RPBE, without dispersion, has the same sign as r²SCAN+rVV10."}], "notes": ["No rate is given, since the barrier or the vibrations that were calculated don't support one."], "states": {"about": "All of these are r²SCAN+rVV10's, unless a key names another method. An atom's number is its place in the cell, and a bonded neighbour is any atom within about 1.3 times the sum of the covalent radii, which at a saddle can be a mere contact. Energies count from the surface before the step, with any arriving gas far away. An imaginary wavenumber is from DFT's curvature along a direction that the optimiser's model gave, so its size is a lower limit. Stiff vibrations are the harmonic ones above 1300 cm⁻¹, of the atoms around the reacting bonds alone. Bader's charges are left out where their basins were doubtful, and on a slab with covalent bonds between like atoms, where their signs can mislead. Löwdin's are on another scale, and are too positive by the electrons that their orbitals miss, as their mean shows. Atoms' moments are Hirshfeld's. A slab's gap and edges are those of the whole thin slab at its k-points, surface states and underside included, so they aren't the material's own. Those points omit Γ, so they can overstate even the slab's gap, and serve only to compare states. Where a molecule has no bound empty level, its LUMO is a state of its box. The dipole is the whole cell's, and is positive where its positive end is on top.", "in_order": [{"state": "the surface before the step", "is": "a minimum", "bonded_neighbours_Å": {"Ge11": "B12 2.05, Ge23 2.45, Ge27 2.45", "B12": "Ge11 2.05, Ge28 2.06, Ge24 2.06"}, "loewdin_charges_e": {"Ge11": 0.2, "B12": -0.42, "mean of all atoms": 0.03}, "moments_muB": {"cell": 1.0, "Ge11": 0.34, "B12": 0.18}, "gap_eV": {"r²SCAN+rVV10": 0.49, "HSE06-D3(BJ)": 0.75}, "band_edges_from_the_vacuum_eV": {"r²SCAN+rVV10": {"highest_filled": -4.86, "lowest_empty": -4.37}, "HSE06-D3(BJ)": {"highest_filled": -4.89, "lowest_empty": -4.14}}, "dipole_e_Å": -0.07}, {"state": "the arriving gas", "is": "a molecule of BH₃", "lengths_Å": {"B145–H146": 1.19}, "stiff_vibrations_per_cm": [2560, 2691, 2692], "bonded_neighbours_Å": {"B145": "H147 1.19, H148 1.19, H146 1.19", "H146": "B145 1.19"}, "loewdin_charges_e": {"B145": 0.02, "H146": 0.06, "mean of all atoms": 0.05}, "homo_lumo_gap_eV": {"r²SCAN+rVV10": 6.27, "HSE06-D3(BJ)": 7.17}}, {"state": "the adsorbed complex", "is": "a minimum off the path, the lowest that was found with the gas whole, which may lie at another site", "energy_eV": -2.06, "lengths_Å": {"B145–H146": 1.2, "B145–Ge11": 2.12, "H147–B12": 1.29}, "stiff_vibrations_per_cm": [1567, 2022, 2528, 2618], "bonded_neighbours_Å": {"Ge11": "B145 2.12, B12 2.32, Ge27 2.45, Ge23 2.45", "B12": "H147 1.29, B145 1.85, Ge28 2.10, Ge24 2.10, Ge11 2.32", "B145": "H148 1.20, H146 1.20, H147 1.35, B12 1.85, Ge11 2.12", "H146": "B145 1.20", "H147": "B12 1.29, B145 1.35"}, "loewdin_charges_e": {"Ge11": 0.3, "B12": -0.39, "B145": -0.36, "H146": 0.08, "H147": 0.22, "mean of all atoms": 0.03}, "moments_muB": {"cell": 1.0, "Ge11": 0.32, "B12": 0.11}, "gap_eV": {"r²SCAN+rVV10": 0.48, "HSE06-D3(BJ)": 0.77}, "dipole_e_Å": -0.15, "other_bonds_since_the_reactants": "Ge11–B145 and B12–H147 formed"}, {"state": "the path's start", "is": "a minimum", "energy_eV": -1.5, "lengths_Å": {"B145–B12": 1.73, "H146–Ge11": 1.67, "B145–H146": 1.48}, "other_bonds_since_the_reactants": "Ge11–B145 formed"}, {"state": "the saddle", "is": "a saddle", "energy_eV": -1.49, "lengths_Å": {"B145–B12": 1.7, "H146–Ge11": 1.61, "B145–H146": 1.7}, "angles_deg": {"H146–B145–B12": 105, "B145–H146–Ge11": 91}, "imaginary_wavenumber_per_cm": 262, "stiff_vibrations_per_cm": [1796, 2496, 2568], "bonded_neighbours_Å": {"Ge11": "H146 1.61, B12 2.14, B145 2.35, Ge23 2.45, Ge27 2.46", "B12": "B145 1.70, Ge24 2.07, Ge28 2.08, Ge11 2.14", "B145": "H147 1.20, H148 1.20, B12 1.70, Ge11 2.35", "H146": "Ge11 1.61"}, "loewdin_charges_e": {"Ge11": 0.29, "B12": -0.53, "B145": -0.27, "H146": 0.06, "mean of all atoms": 0.03}, "moments_muB": {"cell": 1.0, "Ge7": 0.45}, "gap_eV": {"r²SCAN+rVV10": 0.52, "HSE06-D3(BJ)": 0.81}, "dipole_e_Å": -0.24}, {"state": "the path's end", "is": "a minimum", "energy_eV": -1.63, "lengths_Å": {"B145–B12": 1.65, "H146–Ge11": 1.55, "B145–H146": 2.64}, "stiff_vibrations_per_cm": [2026, 2509, 2570], "bonded_neighbours_Å": {"Ge11": "H146 1.55, B12 2.22, B145 2.61, Ge23 2.47, Ge27 2.47", "B12": "B145 1.65, Ge24 2.09, Ge28 2.10, Ge11 2.22", "B145": "H147 1.20, H148 1.20, B12 1.65, Ge11 2.61", "H146": "Ge11 1.55"}, "loewdin_charges_e": {"Ge11": 0.25, "B12": -0.51, "B145": -0.15, "H146": -0.01, "mean of all atoms": 0.03}, "moments_muB": {"cell": 1.0, "Ge7": 0.46}, "gap_eV": {"r²SCAN+rVV10": 0.56, "HSE06-D3(BJ)": 0.84}, "dipole_e_Å": -0.24, "other_bonds_since_the_reactants": "Ge11–B145 formed"}]}, "structures": {"about": "Positions in Å of the reacting groups and the atoms that hold them, with the vacuum along +z. The slab is periodic in its plane, so two bonded atoms may be printed a cell apart. The minima and saddles are r²SCAN+rVV10's.", "the path's start": "Ge11 9.05 8.05 15.00; B12 11.16 8.02 15.07; Ge23 8.08 5.99 14.09; Ge24 11.92 6.32 14.17; Ge27 8.14 10.16 14.13; Ge28 11.88 9.76 14.17; B145 10.58 7.96 16.70; H146 9.10 7.98 16.67; H147 10.64 8.97 17.35; H148 10.63 6.90 17.26", "the saddle": "Ge11 9.03 8.05 15.06; B12 11.17 8.03 15.08; Ge23 8.09 6.01 14.09; Ge24 11.91 6.32 14.16; Ge27 8.14 10.14 14.13; Ge28 11.87 9.76 14.16; B145 10.70 7.97 16.72; H146 9.00 7.99 16.67; H147 10.68 8.98 17.37; H148 10.68 6.92 17.30", "the path's end": "Ge11 9.02 8.05 15.25; B12 11.24 8.03 15.14; Ge23 8.11 6.07 14.08; Ge24 11.89 6.31 14.13; Ge27 8.17 10.08 14.13; Ge28 11.86 9.77 14.14; B145 11.13 7.98 16.78; H146 8.49 8.00 16.70; H147 11.04 8.98 17.43; H148 11.04 6.94 17.37"}, "notes_on_the_results": {"doubts": ["The path's start lies 0.56 eV above the adsorbed complex. No path up to it was converged, so a higher saddle may lie there. Or a much easier way may start from that complex.", "At the path's start B145–H146 parted already. No saddle was located for that, and one may lie higher."]}, "run_times": ["relaxations with the learned potential PET-MAD and D3(BJ) (144 atoms): 30 s on 8 vCPUs (Intel Xeon).", "a run of our DFT code that needed more memory, 11 runs (144 to 148 atoms): 340 to 1,323 s each on 16 vCPUs (AMD EPYC, AMD EPYC 9755, Intel Xeon).", "r²SCAN+rVV10 relaxation in our DFT code, with the learned potential PET-MAD choosing the steps, 6 runs (144 to 148 atoms): 231 to 890 s each on 32 vCPUs (AMD EPYC, AMD EPYC 9755, Intel Xeon).", "r²SCAN+rVV10 single point in our DFT code, with a search for lower electronic states, 9 runs (144 to 148 atoms): 245 to 1,854 s each on 16 vCPUs (AMD EPYC, Intel Xeon, Intel Xeon 6975P-C).", "search for the step's paths with the learned potential PET-MAD and D3(BJ), 3 runs (148 to 162 atoms): 2,823 to 4,498 s each on 16 vCPUs (AMD EPYC, Intel Xeon).", "r²SCAN+rVV10 relaxation of a molecule in our DFT code, with the learned potential PET-MAD choosing the steps (4 atoms): 18 s on 8 vCPUs (AMD EPYC).", "r²SCAN+rVV10 single point of a molecule in our DFT code, with a search for lower electronic states (4 atoms): 20 s on 8 vCPUs (AMD EPYC).", "r²SCAN+rVV10 search for saddles and their ends in our DFT code, with the learned potential PET-MAD choosing the steps (148 atoms): 6,113 s on 32 vCPUs (AMD EPYC).", "rev-vdW-DF2 single point in our DFT code, with a search for lower electronic states, 2 runs (144 to 148 atoms): 371 to 973 s each on 16 vCPUs (AMD EPYC, AMD EPYC 9755).", "RPBE single point in our DFT code, with a search for lower electronic states, 2 runs (144 to 148 atoms): 298 to 893 s each on 16 vCPUs (AMD EPYC, AMD EPYC 9755).", "HSE06-D3(BJ) single point in our DFT code, with a search for lower electronic states, 2 runs (144 to 148 atoms): 38 to 50 s each on one H100.", "rev-vdW-DF2 single point of a molecule in our DFT code, with a search for lower electronic states (4 atoms): 9 s on 8 vCPUs (AMD EPYC).", "RPBE single point of a molecule in our DFT code, with a search for lower electronic states (4 atoms): 6 s on 8 vCPUs (AMD EPYC).", "HSE06-D3(BJ) single point of a molecule in our DFT code, with a search for lower electronic states (4 atoms): 12 s on 8 vCPUs (AMD EPYC).", "rev-vdW-DF2 single points on 3 structures in our DFT code, with a search for lower electronic states (148 atoms): 1,658 s on 16 vCPUs (Intel Xeon).", "RPBE single points on 3 structures in our DFT code, with a search for lower electronic states (148 atoms): 1,294 s on 16 vCPUs (Intel Xeon).", "HSE06-D3(BJ) single points on 3 structures in our DFT code, with a search for lower electronic states (148 atoms): 126 s on one H100.", "r²SCAN+rVV10 force constants by finite differences in our DFT code, 4 runs (144 to 148 atoms): 1,511 to 2,331 s each on 32 vCPUs (AMD EPYC, Intel Xeon).", "r²SCAN+rVV10 force constants by finite differences in our DFT code (4 atoms): 39 s on 8 vCPUs (AMD EPYC)."]}